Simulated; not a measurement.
{"material": "amorphous Si₂N₂O", "defect": "Y in place of Si", "method": "These results are calculated by density functional theory, in the hybrid HSE06 unless a key names another functional. The film is modelled by 6 periodic cells, with no surface, which were chosen from 32 for a low energy, a wide gap and few dangling bonds. First the learned potential PET-MAD-S 1.6 quenched 1 from the melt at about 60 K/ps, with springs to keep hot anions from pairing; learned NEP potentials quenched 5 from the melt at about 4 K/ps and a chosen density, with springs against gas molecules, and the learned PET-MAD-S 1.6 annealed those. r²SCAN then aged each by keeping whichever of over 100 local disturbances lowered it, and r²SCAN+rVV10 relaxed it to zero stress. Plain r²SCAN then relaxed its atoms once more. Each site is a random Si atom of a cell. The film only relaxes about the defect, and isn't melted or annealed with it, so an impurity that was there during growth may be bonded otherwise. Our plane-wave PAW DFT code relaxed each charge at fixed volume and spin, first in r²SCAN (500 eV) from distorted starts and from the neighbouring charges' structures, and then in HSE06 (450 eV) from the best of those, at the k-point (¼, ¼, ¼), with Γ too for the band edges. Spin–orbit coupling and zero-point motion are left out. Charged cells have Kumagai and Oba's correction, and vertical levels that of Gake et al., both in our own code, with the film's dielectric constants from perturbation theory in r²SCAN, at Γ in one to three of its cells.", "known_error": "In our tests, mostly on vacancies, H and main-group guests in oxides and nitrides, a site's thermodynamic level in HSE06 moved by 0.05 eV in VASP at the same structures (root mean square), by 0.2 in a cell four times as large, and by 0.2 with 60% more starts, which moved a mean of six sites by 0.1. Most hardly moved, and a few by 1 eV or more. Those starts moved HSE06's vertical levels by 0.4 eV, and formation energies in both HSE06 and r²SCAN by 0.2, apart from two sites in Si₃N₄. Where we compared them, HSE06's gaps of such cells lay from about 1.5 eV under measured ones (SiO₂ and AlN) to about 1 over (Nb₂O₅), so whether a level near an edge is in a real film's gap isn't settled.", "check_against_measurements": "We found no measured level of an identified defect in an amorphous nitride. In HSE06, eleven vertical levels in amorphous oxides were 0.9 eV from measured absorption, photoemission and detrapping energies (root mean square), which misses our bar of 0.6, though an absorption also has the attraction that these leave out. The error in a change was 1.2 eV, against 2.1 for predicting none. HSE06's thermodynamic levels in two silicate glasses failed against redox potentials in melts: under 80% of pairs were in order, and changes were worse than predicting none. A melt compensates each charge and these cells don't, and the errors follow the defect's charge, by about 1 eV for each unit.", "definitions": "A level is the Fermi level at which two relaxed charges are equal in energy, whatever barrier lies between them. A vertical level keeps the atoms of its first charge, and has no attraction between electron and hole. Each method's edges are its own highest filled and lowest empty levels of the same cell with nothing added. They can be tail states, and they and the film's own traps can lie on the miscoordinated atoms that a fast quench leaves. U is the level at which a charge gains an electron less that at which it loses one. It is given only at sites where every carrier is on or beside the defect, and the spin on the Y changes in both steps with no bond between anions made or broken, so its mean needn't be the difference of the mean levels. A carrier counts as spread if under about half of it lies in a sphere of 15 atoms' volume. So small a cell can't hold a shallow, hydrogen-like state. A state with no unpaired electron is spin-restricted. Each method has its own state of each charge, which is the lowest that it found, except that one with a spread carrier has to be 0.7 eV lower to count, and one with a carrier trapped elsewhere 0.5 eV. Charges that weren't tried can be lower, as the film itself can trap further carriers. A bond is any contact within 0.45 Å of the covalent radii's sum that no third atom bridges at over 80°. Formation energies have the Fermi level at the method's own valence edge, and exchange atoms with hcp Y and Si. They leave out what the glass itself gained, where undoing the defect shows a gain. If the Y held all the change, its formal valence would be the charge plus 4. An atom's spin or share is that in its Voronoi cell.", "charges_tried": ["0", "−1"], "site": "2 of 6", "place_angstrom": [7.27, 4.25, 9.29], "bonds_of_the_Si_that_was_there_in_r2scan": "O at 1.68, N at 1.69, N at 1.70, N at 1.75 Å", "the_host_cells_atoms_by_number_of_bonds_in_r2scan": {"N": {"3": 44}, "O": {"2": 21, "3": 1}, "Si": {"4": 43, "5": 1}}, "structure_before_relaxing_made_from_the_r2scan_host": {"lattice_angstrom": [[11.263, -0.016, 0.034], [-0.017, 10.903, 0.056], [0.034, 0.056, 10.665]], "positions_angstrom": {"N1": [6.02, 0.72, 3.54], "N2": [8.65, 7.94, 7.77], "N3": [4.71, 7.51, 4.01], "N4": [7.74, 3.04, 8.18], "N5": [6.32, 3.41, 5.76], "N6": [2.37, 7.29, 5.45], "N7": [6.5, 10.7, 0.97], "N8": [9.62, 5.68, 1.91], "N9": [10.69, 3.6, 8.2], "N10": [6.73, 6.62, 5.93], "N11": [1.25, 10.53, 1.09], "N12": [2.36, 8.03, 0.31], "N13": [1.79, 3.39, 8.07], "N14": [4.74, 6.95, 9.86], "N15": [2.64, 7.97, 8.29], "N16": [6.69, 5.69, 8.48], "N17": [4.61, 8.49, 6.54], "N18": [7.08, 6.24, 0.83], "N19": [3.99, 10.61, 2.2], "N20": [11.16, 1.14, 9.6], "N21": [6.16, 3.87, 10.51], "N22": [10.05, 3.63, 3.53], "N23": [0.13, 8.1, 6.72], "N24": [7.45, 0.67, 6.04], "N25": [9.88, 1.01, 4.5], "N26": [3.45, 3.3, 0.99], "N27": [0.91, 2.76, 0.24], "N28": [10.05, 10.53, 7.37], "N29": [9.3, 9.41, 5.38], "N30": [0.41, 9.38, 9.29], "N31": [7.08, 8.58, 10.02], "N32": [9.05, 10.04, 9.87], "N33": [0.37, 3.45, 5.36], "N34": [3.88, 5.75, 7.33], "N35": [4.93, 4.99, 4.56], "N36": [2.87, 6.47, 2.73], "N37": [0.07, 6.18, 4.13], "N38": [4.34, 9.75, 10.13], "N39": [4.14, 2.52, 3.79], "N40": [4.3, 4.11, 8.98], "N41": [4.5, 10.82, 5.25], "N42": [9.05, 2.83, 6.14], "N43": [6.81, 9.15, 4.66], "N44": [0.33, 7.7, 1.61], "O45": [0.87, 5.58, 6.73], "O46": [2.13, 9.99, 6.81], "O47": [8.67, 4.71, 10.08], "O48": [5.34, 8.25, 1.4], "O49": [2.15, 9.01, 3.32], "O50": [10.62, 1.09, 1.84], "O51": [9.45, 7.24, 10.31], "O52": [1.65, 5.37, 0.57], "O53": [4.24, 11.06, 7.78], "O54": [6.55, 0.19, 8.98], "O55": [9.15, 7.69, 3.39], "O56": [7.66, 3.94, 2.01], "O57": [3.64, 3.22, 6.32], "O58": [5.13, 4.85, 2.14], "O59": [8.9, 5.35, 7.1], "O60": [8.79, 10.11, 2.89], "O61": [8.21, 1.54, 2.19], "O62": [2.38, 0.68, 3.57], "O63": [4.5, 1.57, 9.88], "O64": [5.68, 2.27, 1.63], "O65": [7.86, 5.13, 4.17], "O66": [1.39, 3.97, 2.74], "Si67": [9.17, 3.78, 7.54], "Si68": [4.98, 9.83, 1.1], "Si69": [5.76, 7.96, 5.31], "Si70": [3.78, 10.08, 6.59], "Si71": [7.35, 10.28, 10.2], "Si72": [10.47, 6.95, 2.75], "Si73": [2.31, 10.43, 2.49], "Si74": [4.16, 0.69, 3.67], "Si75": [7.44, 2.35, 6.53], "Si76": [3.55, 8.22, 9.74], "Si77": [7.74, 6.49, 7.34], "Si78": [1.84, 6.79, 1.35], "Si79": [8.65, 8.37, 9.45], "Si80": [8.77, 5.95, 0.44], "Si81": [2.97, 7.76, 3.92], "Si82": [6.52, 4.7, 1.21], "Si83": [4.6, 3.12, 10.29], "Si84": [6.26, 10.78, 5.0], "Si85": [4.7, 3.4, 5.12], "Si86": [1.82, 3.86, 1.15], "Si87": [3.39, 7.29, 6.86], "Si88": [8.44, 8.99, 4.02], "Si89": [8.8, 4.58, 2.96], "Si90": [10.44, 10.63, 9.03], "Si91": [3.3, 4.08, 7.65], "Si92": [0.54, 2.77, 9.19], "Si93": [6.69, 1.04, 2.08], "Si94": [9.17, 0.13, 5.87], "Si95": [4.92, 0.19, 9.16], "Si96": [4.42, 5.98, 3.3], "Si97": [4.96, 5.7, 8.7], "Si98": [6.57, 5.06, 5.15], "Si99": [0.39, 1.11, 0.57], "Si100": [9.43, 0.71, 2.86], "Si101": [6.05, 7.44, 0.16], "Si102": [0.29, 4.42, 3.88], "Si103": [0.62, 4.0, 6.96], "Si104": [0.92, 8.96, 0.34], "Si105": [0.73, 6.83, 5.68], "Si106": [1.29, 8.92, 7.8], "Si107": [9.85, 8.82, 6.84], "Si108": [4.48, 3.11, 2.29], "Si109": [10.15, 2.64, 4.91], "Y110": [7.27, 4.25, 9.29]}}, "gap_in_hse06_ev": 4.63, "gap_in_r2scan_ev": 3.67, "levels": [{"charges": "0/−1", "above_valence_edge_in_hse06_ev": 1.33, "below_conduction_edge_in_hse06_ev": 3.3, "above_valence_edge_in_r2scan_ev": 0.74, "notes_on_hse06": ["Here a carrier lies mainly on the film's atoms beyond the defect's first neighbours at charge 0, in a trap that the film has anyway or that the defect made."]}], "states_in_hse06": [{"charge": "0", "unpaired_electrons": 1, "carriers": "some trapped elsewhere in the film", "lowest_of_the_charges_tried_at_fermi_levels": "below 1.33 eV", "formation_energy_in_r2scan_ev": 1.31, "bonds_of_the_added_Y": "O at 2.10, N at 2.16, N at 2.21, O at 2.54, O at 2.60, O at 2.99 Å", "atoms_with_most_spin": [{"atom": "N16", "spin": 0.81, "from_the_added_atom_angstrom": 4.0, "bonds": "Si at 1.73, Si at 1.74 Å"}], "unpaired_electrons_tried_in_either_method": [1], "starts": {"HSE06": 4, "r²SCAN": 12}, "largest_force_ev_per_angstrom": 0.017, "relaxed_positions_of_atoms_that_moved_over_0.15_angstrom": {"N4": [7.72, 2.8, 8.2], "N16": [6.63, 6.04, 8.56], "O47": [8.97, 4.59, 10.25], "O54": [6.58, 0.29, 9.13], "O59": [8.73, 5.32, 7.2], "O61": [8.21, 1.5, 1.97], "Si67": [9.01, 3.76, 7.63], "Y110": [7.95, 2.76, 10.34]}}, {"charge": "−1", "unpaired_electrons": 0, "lowest_of_the_charges_tried_at_fermi_levels": "above 1.33 eV", "formation_energy_in_r2scan_ev": 2.06, "correction_included_in_hse06_ev": 0.05, "bonds_of_the_added_Y": "O at 2.10, N at 2.15, N at 2.19, O at 2.56, O at 2.63 Å", "unpaired_electrons_tried_in_either_method": [0], "starts": {"HSE06": 1, "r²SCAN": 7}, "largest_force_ev_per_angstrom": 0.032, "relaxed_positions_of_atoms_that_moved_over_0.15_angstrom": {"N4": [7.75, 2.8, 8.18], "N7": [6.53, 10.54, 1.05], "N16": [6.63, 6.09, 8.57], "O47": [9.02, 4.57, 10.25], "O48": [5.38, 8.11, 1.31], "O53": [4.39, 10.99, 7.8], "O54": [6.58, 0.33, 9.19], "O61": [8.21, 1.48, 1.97], "O64": [5.68, 2.11, 1.63], "Si67": [9.03, 3.79, 7.6], "Si101": [6.07, 7.33, -0.02], "Y110": [7.98, 2.75, 10.32]}}]}